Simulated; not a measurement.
{"material": "amorphous SiO₂/largely crystalline HfO₂ with an oxide layer of Ce", "family": "dipole layers between amorphous silica and largely crystalline hafnia", "design": {"dopant": "Ce", "codopant": null, "share": 50}, "added_cations_1e14_per_cm2": {"Ce": 7.26}, "method": "Learned potentials made this structure. NEP89 quenched the two films, and PET-MAD relaxed them, and then, with every mass set to 25 u, melted the middle of the stack at 5000 K, held it at 3200 K for 4.5 ps, cooled it to 1400 K in 9 ps and then to 100 K, and relaxed it. r²SCAN at 500 eV (PAW, Γ point, dipole correction) then relaxed it for up to 12 steps, towards 0.12 eV/Å. Atoms tagged 0 stayed where the potentials put them, and those tagged 2 moved as one body. The undoped stacks' and crystalline oxides' values were calculated beforehand in the DFT code, with the same PAW files. A threshold shift is the vacuum step of a blank, which is the same stack with a layer of HfO₂, less this stack's.", "check_against_measurements": "This method missed its check: for six elements, differences between mean shifts were 0.32 V off, where 0.25 was allowed and predicting no change gives 0.44. That supports a large change's direction, and not its size. The other quantities are unchecked. No measured shift was compared for Ce.", "limits": "There is no silicon channel, gate metal or fixed charge, and the layer was put at the interface by hand. The potentials have no explicit long-range electrostatics. PET-MAD's energies favour large dipoles more than r²SCAN's do, so it probably exaggerates differences between layers. The slab's free faces can set its gap. The melt's height is fixed by an assumed volume for each oxide, which the added thickness mostly repeats.", "note": "This is one small glass. Its step scatters from glass to glass by 0.6 to 1.2 V, depending on the layer, so only the mean of many is a prediction. A state's shares are as the DFT code divides it among the atoms, and another division would give other shares.", "zero_of_the_shifts": "The blank only adds HfO₂ to HfO₂, which should shift nothing, yet its vacuum step lies 0.26 ± 0.05 V from that of the stack with no layer, for an unknown cause. So the zero of these shifts is unsure by about that much, and those from the blank were mostly more negative than the measured ones.", "threshold_shift_of_all_cells_V": {"mean": -0.481, "standard_error": 0.057, "cells": 124, "mean_from_the_stack_with_no_layer": -0.22}, "r2SCAN": {"vacuum_step_hafnia_less_silica_eV": -2.134, "slab_gap_eV": 1.671, "highest_filled_state_shares": {"O": 0.84, "Si": 0.01, "Hf": 0.01, "Ce": 0.14}, "lowest_empty_state_shares": {"O": 0.04, "Si": 0.0, "Hf": 0.0, "Ce": 0.96}, "threshold_shift_V": -0.252, "largest_force_left_eV_per_angstrom": 0.246, "dopants": {"Ce": {"effective_coordination_number": 5.51, "oxygen_bond_angstrom": 2.245, "share_of_its_oxygens_on_Si": 0.29, "share_of_its_oxygens_on_Hf": 0.63}}, "Si_O_Si_bridges": 43, "oxygens_on_one_Si": 10, "O_O_bonds": 0}, "structure_from_the_learned_potentials": {"cell_angstrom": [10.5, 10.5, 30.0], "elements": "O Si Si Si O O O Si O O O Si Si O Si O Si Si Si O Si O O Si O O O Si Si O O O O O Si O O Si O O Si O O O O Si O O Si O O O O Si O Si O O O Si Si O O Si O O O O O O O O Hf O O Hf O O O O Hf O O Hf Hf O Hf O O O Hf O Hf O O O O O Hf O Hf O O O Hf O O Hf O O Hf Hf O O Hf O O O O Hf Hf O O O O Hf O Hf O O Hf O O O Hf O O O Hf O Hf O O Hf O O O Ce O O O Ce O Ce O O Ce O O Ce Ce Ce O Ce O O O O", "tags": "111000111110010001101110010110011100010110000011001010110000011100100001212122111212211222111112212121112212111121222211221111222212112222221121111111111111111111111111", "positions_angstrom": [[9.434, 10.329, 13.379], [4.159, 4.211, 11.727], [6.401, 7.402, 9.432], [1.159, 3.825, 6.223], [6.919, 7.622, 6.238], [6.469, 1.469, 6.46], [10.434, 4.214, 10.233], [10.199, 4.545, 11.844], [8.89, 8.526, 11.488], [7.578, 0.27, 11.449], [2.505, 8.041, 12.196], [8.874, 3.632, 6.548], [10.361, 4.846, 8.724], [5.587, 3.991, 12.418], [3.841, 4.795, 6.027], [1.033, 4.197, 7.81], [7.846, 0.888, 7.137], [7.092, 1.124, 10.119], [4.673, 9.909, 10.156], [4.77, 3.497, 5.628], [8.314, 7.03, 11.711], [9.951, 0.461, 10.726], [1.984, 10.354, 13.408], [8.081, 8.376, 7.122], [1.217, 0.791, 8.46], [9.567, 6.039, 11.802], [1.856, 8.238, 7.64], [6.219, 7.368, 13.949], [0.581, 10.405, 9.694], [8.982, 2.022, 6.842], [10.392, 9.069, 9.092], [3.623, 5.689, 12.174], [5.434, 8.473, 10.148], [7.549, 6.93, 13.134], [2.26, 1.358, 7.357], [3.602, 4.779, 7.626], [3.718, 9.927, 8.85], [9.037, 10.114, 11.818], [2.317, 4.683, 5.434], [7.258, 2.632, 10.597], [2.185, 3.68, 13.594], [7.567, 8.204, 8.682], [1.594, 2.268, 6.208], [10.159, 4.002, 5.597], [4.715, 6.122, 5.705], [6.066, 3.047, 6.511], [1.281, 9.089, 16.427], [5.547, 0.729, 9.936], [0.318, 7.854, 8.116], [0.245, 6.421, 8.889], [1.72, 9.986, 10.72], [8.157, 9.908, 6.581], [1.518, 2.589, 14.612], [4.162, 3.597, 8.568], [3.125, 3.128, 12.396], [3.519, 7.085, 12.998], [7.372, 3.883, 5.986], [3.384, 2.216, 8.169], [7.768, 0.681, 8.723], [3.17, 9.232, 7.474], [5.41, 7.195, 6.715], [4.105, 4.011, 10.118], [7.207, 6.575, 10.574], [2.532, 9.655, 12.057], [5.585, 6.609, 8.23], [2.811, 0.039, 6.58], [4.022, 10.112, 11.618], [9.612, 7.793, 6.995], [8.996, 4.578, 7.871], [4.389, 8.449, 6.783], [5.712, 3.369, 8.083], [5.0, 7.793, 13.001], [4.217, 0.002, 24.137], [2.056, 5.251, 20.722], [5.689, 0.003, 22.752], [5.709, 8.54, 19.19], [2.924, 8.76, 24.509], [8.209, 7.001, 22.558], [7.029, 1.744, 20.848], [4.611, 8.444, 17.509], [2.279, 3.328, 16.577], [8.212, 3.502, 22.559], [9.454, 8.77, 20.207], [4.217, 3.503, 24.14], [6.801, 5.255, 23.044], [7.024, 8.646, 20.928], [5.202, 4.395, 15.674], [5.684, 7.004, 22.75], [0.118, 1.752, 24.56], [0.117, 8.754, 24.562], [8.294, 0.039, 20.332], [1.444, 5.12, 16.99], [8.533, 3.542, 20.44], [7.134, 7.074, 18.736], [4.767, 6.664, 19.823], [2.964, 0.004, 22.551], [5.365, 8.751, 24.565], [7.098, 5.291, 20.792], [9.469, 3.502, 24.14], [9.864, 3.555, 18.636], [1.55, 5.257, 23.038], [6.66, 0.894, 13.95], [3.205, 4.301, 14.783], [1.692, 1.783, 20.913], [1.554, 1.754, 23.037], [0.433, 7.006, 22.747], [9.557, 1.781, 20.597], [6.804, 1.753, 23.045], [1.053, 1.778, 16.982], [1.585, 0.019, 18.938], [2.962, 7.179, 20.458], [5.933, 5.27, 18.898], [5.689, 3.504, 22.753], [8.935, 8.804, 16.605], [1.553, 8.755, 23.036], [0.438, 0.004, 22.746], [0.115, 5.254, 24.563], [5.362, 5.254, 24.566], [9.276, 1.49, 15.496], [0.651, 5.28, 18.871], [9.467, 7.003, 24.14], [8.215, 10.497, 22.559], [7.27, 3.515, 18.864], [9.16, 5.211, 15.942], [9.471, 0.343, 18.583], [2.777, 10.458, 20.486], [2.962, 3.505, 22.556], [9.472, 0.0, 24.139], [8.175, 5.255, 24.513], [8.178, 1.755, 24.514], [0.44, 1.733, 19.012], [2.922, 5.259, 24.509], [6.714, 10.295, 18.972], [9.714, 5.282, 20.564], [6.802, 8.753, 23.043], [2.957, 7.012, 22.554], [0.436, 3.505, 22.747], [2.925, 1.756, 24.508], [4.214, 7.005, 24.138], [5.365, 1.753, 24.566], [8.499, 6.974, 20.362], [4.24, 2.889, 16.853], [8.175, 8.752, 24.516], [3.083, 3.321, 20.449], [4.781, 3.848, 19.662], [1.945, 3.38, 18.822], [5.753, 6.141, 14.875], [7.652, 10.479, 15.368], [3.02, 7.042, 14.545], [4.055, 1.455, 20.015], [4.371, 5.549, 17.292], [8.397, 3.307, 16.588], [1.711, 8.72, 20.987], [8.088, 6.845, 16.478], [6.847, 3.466, 14.958], [4.137, 9.017, 20.317], [3.1, 7.194, 16.64], [9.693, 6.704, 18.432], [1.863, 7.094, 18.764], [7.244, 2.7, 12.771], [5.774, 1.851, 18.709], [0.675, 0.446, 14.961], [9.186, 3.51, 12.553], [0.128, 8.899, 18.185], [6.777, 5.001, 17.028], [1.036, 4.55, 12.812], [6.773, 8.438, 15.04], [6.994, 1.607, 16.963]]}, "structure_after_r2SCAN": {"cell_angstrom": [10.5, 10.5, 30.0], "elements": "O Si Si Si O O O Si O O O Si Si O Si O Si Si Si O Si O O Si O O O Si Si O O O O O Si O O Si O O Si O O O O Si O O Si O O O O Si O Si O O O Si Si O O Si O O O O O O O O Hf O O Hf O O O O Hf O O Hf Hf O Hf O O O Hf O Hf O O O O O Hf O Hf O O O Hf O O Hf O O Hf Hf O O Hf O O O O Hf Hf O O O O Hf O Hf O O Hf O O O Hf O O O Hf O Hf O O Hf O O O Ce O O O Ce O Ce O O Ce O O Ce Ce Ce O Ce O O O O", "tags": "111000111110010001101110010110011100010110000011001010110000011100100001212122111212211222111112212121112212111121222211221111222212112222221121111111111111111111111111", "positions_angstrom": [[9.346, 10.248, 13.225], [3.863, 4.1, 11.698], [6.372, 7.427, 9.409], [1.159, 3.825, 6.223], [6.919, 7.622, 6.238], [6.469, 1.469, 6.46], [10.302, 4.236, 10.233], [9.932, 4.563, 11.803], [8.783, 8.573, 11.279], [7.514, 0.372, 11.365], [2.336, 8.05, 11.955], [8.874, 3.632, 6.548], [10.361, 4.846, 8.724], [5.067, 3.825, 12.737], [3.841, 4.795, 6.027], [1.033, 4.197, 7.81], [7.846, 0.888, 7.137], [7.004, 1.199, 10.027], [4.65, 9.93, 10.153], [4.77, 3.497, 5.628], [8.183, 7.129, 11.662], [9.87, 0.508, 10.626], [1.953, 10.263, 13.409], [8.081, 8.376, 7.122], [1.217, 0.791, 8.46], [9.372, 6.082, 11.832], [1.856, 8.238, 7.64], [5.946, 7.36, 13.768], [0.546, 10.436, 9.66], [8.982, 2.022, 6.842], [10.392, 9.069, 9.092], [3.324, 5.615, 11.915], [5.46, 8.535, 10.13], [7.43, 7.291, 13.098], [2.26, 1.358, 7.357], [3.602, 4.779, 7.626], [3.718, 9.927, 8.85], [8.944, 10.138, 11.661], [2.317, 4.683, 5.434], [7.087, 2.715, 10.506], [1.819, 3.565, 13.402], [7.567, 8.204, 8.682], [1.594, 2.268, 6.208], [10.159, 4.002, 5.597], [4.715, 6.122, 5.705], [6.066, 3.047, 6.511], [0.974, 8.791, 16.17], [5.467, 0.785, 9.915], [0.318, 7.854, 8.116], [0.245, 6.421, 8.889], [1.682, 10.173, 10.728], [8.157, 9.908, 6.581], [1.18, 2.441, 14.387], [4.162, 3.597, 8.568], [2.684, 3.053, 12.136], [3.289, 7.009, 12.72], [7.372, 3.883, 5.986], [3.384, 2.216, 8.169], [7.768, 0.681, 8.723], [3.17, 9.232, 7.474], [5.41, 7.195, 6.715], [4.153, 3.918, 10.131], [7.085, 6.567, 10.586], [2.475, 9.671, 12.004], [5.585, 6.609, 8.23], [2.811, 0.039, 6.58], [3.99, 10.092, 11.619], [9.612, 7.793, 6.995], [8.996, 4.578, 7.871], [4.389, 8.449, 6.783], [5.712, 3.369, 8.083], [4.794, 7.654, 12.712], [3.717, -0.236, 23.747], [1.587, 5.017, 20.35], [5.19, -0.235, 22.362], [5.24, 8.318, 18.832], [2.425, 8.522, 24.12], [7.71, 6.764, 22.168], [6.552, 1.515, 20.46], [4.026, 8.362, 17.256], [1.995, 3.156, 16.31], [7.713, 3.264, 22.169], [8.961, 8.541, 19.854], [3.718, 3.265, 23.75], [6.302, 5.018, 22.654], [6.543, 8.407, 20.548], [4.91, 4.24, 15.148], [5.185, 6.766, 22.36], [-0.382, 1.514, 24.17], [-0.382, 8.516, 24.173], [7.816, -0.181, 19.948], [1.084, 4.908, 16.702], [8.061, 3.306, 20.079], [6.669, 6.869, 18.329], [4.276, 6.429, 19.36], [2.464, -0.234, 22.162], [4.865, 8.514, 24.176], [6.619, 5.072, 20.398], [8.969, 3.264, 23.751], [9.468, 3.311, 18.313], [1.051, 5.019, 22.648], [6.449, 0.688, 13.729], [2.855, 4.174, 14.549], [1.234, 1.539, 20.529], [1.055, 1.517, 22.647], [-0.066, 6.768, 22.358], [9.093, 1.546, 20.247], [6.305, 1.515, 22.656], [0.797, 1.543, 16.693], [1.158, -0.225, 18.577], [2.517, 6.956, 20.1], [5.477, 5.052, 18.444], [5.189, 3.266, 22.363], [8.659, 8.571, 16.214], [1.054, 8.517, 22.646], [-0.062, -0.234, 22.357], [-0.384, 5.016, 24.173], [4.863, 5.016, 24.176], [8.979, 1.337, 15.319], [0.224, 5.052, 18.558], [8.967, 6.766, 23.75], [7.716, 10.259, 22.17], [6.838, 3.284, 18.486], [8.862, 5.002, 15.64], [9.046, 0.12, 18.219], [2.362, 10.214, 20.114], [2.462, 3.267, 22.166], [8.972, -0.237, 23.749], [7.676, 5.018, 24.124], [7.678, 1.517, 24.125], [0.024, 1.484, 18.698], [2.422, 5.021, 24.119], [6.258, 10.062, 18.579], [9.24, 5.042, 20.221], [6.303, 8.515, 22.653], [2.458, 6.775, 22.164], [-0.063, 3.268, 22.358], [2.426, 1.518, 24.119], [3.714, 6.767, 23.748], [4.866, 1.515, 24.176], [8.01, 6.728, 19.987], [3.98, 2.702, 16.499], [7.676, 8.515, 24.126], [2.673, 3.078, 20.086], [4.324, 3.643, 19.247], [1.538, 3.159, 18.48], [5.733, 5.943, 14.486], [7.346, 10.27, 15.215], [2.83, 6.906, 14.257], [3.605, 1.233, 19.624], [4.056, 5.379, 16.801], [8.089, 3.097, 16.34], [1.239, 8.496, 20.588], [7.725, 6.599, 16.108], [6.601, 3.224, 14.705], [3.716, 8.761, 20.058], [2.629, 7.029, 16.349], [9.247, 6.466, 18.114], [1.391, 6.876, 18.433], [6.996, 2.578, 12.658], [5.315, 1.638, 18.272], [0.423, 0.276, 14.804], [8.904, 3.527, 12.473], [-0.3, 8.642, 17.912], [6.448, 4.782, 16.647], [0.729, 4.579, 12.795], [6.181, 8.352, 15.015], [6.629, 1.373, 16.639]]}, "run_times": ["melt and quench of 2 cells with the learned potential PET-MAD, 64 runs (168 atoms): 2,114 to 5,692 s each on 4 vCPUs (AMD EPYC, Intel Xeon).", "r²SCAN relaxation, 128 runs (168 atoms): 595 to 18,327 s each on 16 vCPUs (AMD EPYC, Intel Xeon).", "HSE06 single point, 4 runs (168 atoms): 548 to 1,435 s each on 16 vCPUs (AMD EPYC, Intel Xeon)."]}